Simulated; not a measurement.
{"material": "amorphous SiO₂/largely crystalline HfO₂ with an oxide layer of 50% Sr and 50% Zr", "family": "dipole layers between amorphous silica and largely crystalline hafnia", "design": {"dopant": "Zr", "codopant": "Sr", "share": 50}, "added_cations_1e14_per_cm2": {"Sr": 3.63, "Zr": 3.63}, "method": "Learned potentials made this structure. NEP89 quenched the two films, and PET-MAD relaxed them, and then, with every mass set to 25 u, melted the middle of the stack at 5000 K, held it at 3200 K for 4.5 ps, cooled it to 1400 K in 9 ps and then to 100 K, and relaxed it. r²SCAN at 500 eV (PAW, Γ point, dipole correction) then relaxed it for up to 12 steps, towards 0.12 eV/Å. Atoms tagged 0 stayed where the potentials put them, and those tagged 2 moved as one body. The undoped stacks' and crystalline oxides' values were calculated beforehand in the DFT code, with the same PAW files. A threshold shift is the vacuum step of a blank, which is the same stack with a layer of HfO₂, less this stack's.", "check_against_measurements": "This method missed its check: for six elements, differences between mean shifts were 0.32 V off, where 0.25 was allowed and predicting no change gives 0.44. That supports a large change's direction, and not its size. The other quantities are unchecked. Measured with Sr alone, in other stacks: the most negative of five caps of unknown dose (Kirsch et al., Applied Physics Letters, 2008), whose shifts were 0.25 to 0.6 V in size (Sivasubramani et al., VLSI Symposium 2007). No measured shift was compared for Zr.", "limits": "There is no silicon channel, gate metal or fixed charge, and the layer was put at the interface by hand. The potentials have no explicit long-range electrostatics. PET-MAD's energies favour large dipoles more than r²SCAN's do, so it probably exaggerates differences between layers. The slab's free faces can set its gap. The melt's height is fixed by an assumed volume for each oxide, which the added thickness mostly repeats.", "note": "This is one small glass. Its step scatters from glass to glass by 0.6 to 1.2 V, depending on the layer, so only the mean of many is a prediction. A state's shares are as the DFT code divides it among the atoms, and another division would give other shares.", "zero_of_the_shifts": "The blank only adds HfO₂ to HfO₂, which should shift nothing, yet its vacuum step lies 0.26 ± 0.05 V from that of the stack with no layer, for an unknown cause. So the zero of these shifts is unsure by about that much, and those from the blank were mostly more negative than the measured ones.", "threshold_shift_of_all_cells_V": {"mean": -0.602, "standard_error": 0.078, "cells": 128, "mean_from_the_stack_with_no_layer": -0.338}, "r2SCAN": {"vacuum_step_hafnia_less_silica_eV": -1.381, "slab_gap_eV": 4.154, "highest_filled_state_shares": {"Si": 0.0, "O": 0.95, "Hf": 0.05, "Zr": 0.0, "Sr": 0.0}, "lowest_empty_state_shares": {"Si": 0.0, "O": 0.4, "Hf": 0.6, "Zr": 0.0, "Sr": 0.0}, "threshold_shift_V": -1.021, "largest_force_left_eV_per_angstrom": 0.666, "dopants": {"Sr": {"effective_coordination_number": 5.86, "oxygen_bond_angstrom": 2.6, "share_of_its_oxygens_on_Si": 0.35, "share_of_its_oxygens_on_Hf": 0.55}, "Zr": {"effective_coordination_number": 4.88, "oxygen_bond_angstrom": 2.062, "share_of_its_oxygens_on_Si": 0.38, "share_of_its_oxygens_on_Hf": 0.5}}, "Si_O_Si_bridges": 43, "oxygens_on_one_Si": 10, "O_O_bonds": 0}, "structure_from_the_learned_potentials": {"cell_angstrom": [10.5, 10.5, 29.0], "elements": "Si O O O O O Si Si Si O O Si O O O O Si O Si O O Si Si O O O Si O O Si O O Si Si O Si O Si O O Si Si Si O O O O O Si O O O O O O O O O Si O O O Si O Si O Si O O O Si O Hf Hf Hf O O O O O O O O O O O O Hf Hf Hf O O Hf Hf Hf O Hf Hf O Hf Hf O O O O O Hf O O O Hf Hf O Hf O O O Hf O Hf O O O O O O O O Hf O O O O O O Hf Hf Hf O Hf O O O O Zr O O O Sr O Sr Zr O Sr O Zr O O Sr O O Zr O O", "tags": "11100010111010010101100000010100011110001100100101010010101101101001010122221122211221111112112221212121112211112111221221111222221221212221112211111111111111111111", "positions_angstrom": [[9.17, 5.888, 11.241], [8.908, 5.046, 9.886], [4.053, 10.116, 9.638], [1.648, 9.165, 5.685], [3.771, 7.743, 5.308], [7.476, 1.032, 5.948], [2.483, 2.237, 12.186], [8.667, 5.42, 8.362], [3.639, 9.032, 13.72], [1.416, 0.982, 12.3], [5.803, 3.551, 11.252], [5.131, 8.196, 6.094], [10.052, 9.749, 12.636], [7.151, 5.95, 8.242], [3.136, 3.356, 7.251], [8.601, 7.421, 11.003], [9.757, 3.975, 6.339], [8.326, 5.191, 12.422], [4.71, 3.02, 7.223], [3.621, 2.143, 11.006], [1.825, 4.399, 9.439], [0.182, 9.459, 6.301], [2.316, 7.725, 6.004], [6.136, 0.165, 7.971], [9.752, 8.157, 5.964], [8.655, 4.036, 7.528], [6.038, 0.501, 6.411], [1.674, 9.289, 10.885], [9.465, 2.635, 5.534], [1.59, 4.844, 11.017], [4.958, 1.707, 6.285], [1.26, 6.576, 5.585], [10.224, 6.617, 6.149], [3.281, 9.122, 10.676], [8.22, 4.801, 18.006], [5.099, 2.433, 10.34], [8.655, 8.702, 14.595], [5.891, 5.716, 7.253], [1.317, 1.88, 8.552], [0.708, 3.971, 7.056], [5.691, 10.241, 9.476], [3.082, 5.905, 13.305], [0.189, 0.71, 8.711], [9.818, 6.382, 7.721], [7.389, 9.354, 12.362], [0.458, 9.828, 7.877], [9.933, 0.17, 5.586], [5.965, 1.033, 10.497], [9.016, 1.282, 6.302], [1.471, 3.449, 11.838], [6.062, 6.858, 6.079], [10.314, 0.439, 10.248], [9.345, 1.273, 7.922], [4.539, 5.926, 8.144], [3.539, 7.667, 9.981], [2.402, 7.455, 7.614], [0.303, 5.798, 11.339], [9.585, 5.311, 5.411], [0.585, 10.32, 11.53], [4.443, 5.122, 13.76], [4.741, 8.423, 7.665], [3.938, 9.462, 12.13], [8.566, 9.808, 13.438], [5.104, 2.772, 8.767], [7.128, 8.111, 11.328], [5.697, 9.625, 5.588], [1.774, 3.389, 8.121], [2.87, 5.604, 11.696], [5.662, 4.224, 6.653], [1.685, 5.576, 14.054], [3.788, 7.325, 8.421], [6.463, 8.92, 10.04], [4.677, 4.409, 23.253], [8.177, 9.662, 23.271], [6.427, 1.745, 22.156], [8.177, 0.63, 21.878], [2.942, 7.217, 20.012], [8.105, 0.773, 13.923], [6.429, 8.368, 23.64], [4.678, 3.156, 21.668], [8.181, 8.411, 21.685], [8.141, 7.371, 17.968], [4.86, 10.153, 17.866], [6.425, 5.557, 23.685], [6.424, 0.311, 23.692], [1.167, 1.763, 18.166], [4.603, 2.143, 18.264], [3.046, 5.899, 18.213], [4.738, 8.725, 19.465], [6.523, 5.967, 18.354], [6.444, 9.823, 19.761], [4.677, 0.629, 21.871], [9.914, 5.936, 18.224], [1.161, 3.264, 19.565], [4.677, 9.664, 23.268], [1.177, 0.63, 21.871], [1.177, 4.411, 23.258], [8.278, 3.39, 19.549], [4.68, 8.409, 21.684], [6.419, 1.061, 18.069], [8.176, 4.409, 23.256], [2.938, 4.525, 19.687], [2.927, 0.314, 23.689], [1.292, 7.248, 17.927], [8.421, 2.135, 17.866], [4.862, 4.741, 18.014], [2.929, 6.999, 22.165], [9.924, 3.117, 23.631], [9.892, 1.971, 20.008], [6.552, 2.034, 19.89], [4.742, 3.499, 19.661], [1.215, 8.391, 19.59], [9.93, 8.37, 23.641], [8.121, 8.744, 19.463], [9.998, 4.524, 19.765], [10.101, 9.682, 19.266], [8.178, 5.885, 21.873], [9.926, 1.748, 22.16], [6.455, 7.308, 19.977], [9.929, 7.0, 22.166], [2.929, 5.558, 23.686], [2.763, 9.696, 19.316], [7.975, 10.126, 17.762], [9.941, 7.224, 19.959], [2.888, 1.998, 20.066], [2.928, 3.118, 23.623], [1.173, 3.157, 21.674], [9.928, 0.313, 23.692], [2.927, 1.746, 22.154], [8.177, 3.158, 21.671], [6.52, 4.569, 19.876], [9.927, 5.558, 23.686], [1.179, 5.882, 21.872], [6.293, 5.823, 16.208], [1.178, 8.408, 21.684], [9.873, 0.712, 17.985], [1.177, 9.664, 23.267], [6.428, 7.0, 22.164], [6.426, 3.116, 23.625], [3.098, 0.889, 18.228], [6.188, 2.462, 16.423], [1.152, 4.629, 17.907], [4.679, 5.882, 21.867], [2.927, 8.37, 23.638], [6.292, 4.963, 12.575], [4.953, 9.486, 14.5], [3.341, 7.454, 13.65], [3.14, 2.142, 13.649], [5.72, 0.985, 13.282], [0.191, 0.111, 16.219], [6.622, 8.373, 15.925], [5.211, 4.265, 15.792], [6.521, 3.793, 14.167], [8.404, 2.789, 15.332], [10.197, 5.847, 16.144], [1.625, 1.051, 14.975], [0.513, 2.822, 15.181], [2.236, 9.661, 14.278], [0.387, 8.1, 15.176], [3.16, 5.032, 16.271], [2.972, 1.2, 16.263], [1.199, 4.595, 15.748], [6.188, 6.935, 11.918], [4.71, 7.299, 18.031]]}, "structure_after_r2SCAN": {"cell_angstrom": [10.5, 10.5, 29.0], "elements": "Si O O O O O Si Si Si O O Si O O O O Si O Si O O Si Si O O O Si O O Si O O Si Si O Si O Si O O Si Si Si O O O O O Si O O O O O O O O O Si O O O Si O Si O Si O O O Si O Hf Hf Hf O O O O O O O O O O O O Hf Hf Hf O O Hf Hf Hf O Hf Hf O Hf Hf O O O O O Hf O O O Hf Hf O Hf O O O Hf O Hf O O O O O O O O Hf O O O O O O Hf Hf Hf O Hf O O O O Zr O O O Sr O Sr Zr O Sr O Zr O O Sr O O Zr O O", "tags": "11100010111010010101100000010100011110001100100101010010101101101001010122221122211221111112112221212121112211112111221221111222221221212221112211111111111111111111", "positions_angstrom": [[9.446, 5.988, 11.171], [9.003, 5.098, 9.886], [4.216, 10.167, 9.611], [1.648, 9.165, 5.685], [3.771, 7.743, 5.308], [7.476, 1.032, 5.948], [2.67, 2.375, 12.226], [8.667, 5.42, 8.362], [4.081, 8.832, 13.546], [1.772, 0.977, 12.318], [6.161, 3.72, 10.917], [5.131, 8.196, 6.094], [10.447, 9.712, 12.642], [7.151, 5.95, 8.242], [3.136, 3.356, 7.251], [8.894, 7.512, 10.889], [9.757, 3.975, 6.339], [8.737, 5.294, 12.439], [4.71, 3.02, 7.223], [3.9, 2.298, 11.16], [1.898, 4.414, 9.374], [0.182, 9.459, 6.301], [2.316, 7.725, 6.004], [6.136, 0.165, 7.971], [9.752, 8.157, 5.964], [8.655, 4.036, 7.528], [6.038, 0.501, 6.411], [1.905, 9.361, 10.813], [9.465, 2.635, 5.534], [1.78, 4.843, 10.939], [4.958, 1.707, 6.285], [1.26, 6.576, 5.585], [10.224, 6.617, 6.149], [3.492, 9.148, 10.631], [8.799, 4.248, 17.524], [5.302, 2.506, 10.33], [9.036, 8.336, 14.356], [5.891, 5.716, 7.253], [1.317, 1.88, 8.552], [0.708, 3.971, 7.056], [5.846, 10.291, 9.503], [3.544, 5.745, 13.072], [0.189, 0.71, 8.711], [9.818, 6.382, 7.721], [7.763, 9.411, 12.298], [0.458, 9.828, 7.877], [9.933, 0.17, 5.586], [6.147, 1.092, 10.498], [9.016, 1.282, 6.302], [1.554, 3.446, 11.746], [6.062, 6.858, 6.079], [10.466, 0.479, 10.294], [9.345, 1.273, 7.922], [4.539, 5.926, 8.144], [3.641, 7.671, 9.977], [2.402, 7.455, 7.614], [0.576, 5.9, 11.221], [9.585, 5.311, 5.411], [0.86, 10.371, 11.503], [4.884, 4.892, 13.445], [4.741, 8.423, 7.665], [4.287, 9.41, 12.009], [8.976, 9.647, 13.433], [5.104, 2.772, 8.767], [7.422, 8.175, 11.272], [5.697, 9.625, 5.588], [1.774, 3.389, 8.121], [3.184, 5.454, 11.494], [5.662, 4.224, 6.653], [2.157, 5.494, 13.861], [3.788, 7.325, 8.421], [6.675, 8.994, 10.035], [5.295, 3.805, 22.765], [8.795, 9.058, 22.783], [7.044, 1.141, 21.668], [8.795, 0.026, 21.39], [3.533, 6.656, 19.527], [8.605, 0.562, 14.083], [7.046, 7.763, 23.152], [5.296, 2.552, 21.18], [8.798, 7.807, 21.198], [8.753, 6.829, 17.517], [5.508, 9.646, 17.425], [7.042, 4.952, 23.197], [7.041, -0.294, 23.204], [1.754, 1.213, 17.705], [5.165, 1.647, 17.742], [3.625, 5.384, 17.791], [5.341, 8.185, 19.022], [7.132, 5.434, 17.889], [7.017, 9.189, 19.424], [5.295, 0.025, 21.383], [10.513, 5.378, 17.769], [1.783, 2.71, 19.077], [5.294, 9.059, 22.78], [1.794, 0.026, 21.384], [1.794, 3.806, 22.77], [8.853, 2.848, 19.088], [5.297, 7.804, 21.196], [6.994, 0.637, 17.484], [8.793, 3.805, 22.768], [3.531, 3.964, 19.235], [3.545, -0.291, 23.201], [1.855, 6.727, 17.438], [8.943, 1.647, 17.388], [5.444, 4.239, 17.571], [3.546, 6.395, 21.677], [10.541, 2.513, 23.143], [10.465, 1.392, 19.517], [7.124, 1.47, 19.374], [5.335, 2.943, 19.189], [1.795, 7.864, 19.111], [10.548, 7.765, 23.153], [8.702, 8.194, 19.03], [10.596, 3.941, 19.274], [10.679, 9.132, 18.859], [8.795, 5.28, 21.385], [10.544, 1.144, 21.672], [7.054, 6.703, 19.512], [10.546, 6.396, 21.678], [3.546, 4.954, 23.198], [3.366, 9.132, 18.808], [8.528, 9.634, 17.427], [10.576, 6.638, 19.495], [3.508, 1.421, 19.575], [3.546, 2.513, 23.136], [1.79, 2.553, 21.186], [10.546, -0.292, 23.205], [3.545, 1.142, 21.666], [8.794, 2.553, 21.183], [7.118, 4.007, 19.401], [10.544, 4.953, 23.198], [1.796, 5.278, 21.384], [6.879, 5.305, 15.725], [1.795, 7.804, 21.196], [10.382, 0.196, 17.618], [1.795, 9.06, 22.779], [7.045, 6.396, 21.676], [7.044, 2.511, 23.137], [3.706, 0.337, 17.737], [6.668, 1.99, 15.866], [1.78, 4.106, 17.444], [5.296, 5.278, 21.379], [3.545, 7.766, 23.15], [6.724, 4.907, 12.371], [5.369, 9.297, 14.35], [3.99, 7.238, 13.398], [3.164, 2.513, 13.728], [6.306, 0.868, 13.372], [0.704, -0.508, 15.924], [6.956, 7.908, 15.575], [5.648, 3.837, 15.367], [6.883, 3.387, 13.683], [8.909, 2.933, 15.138], [10.692, 5.205, 15.708], [1.916, 0.621, 14.75], [0.8, 2.336, 15.047], [2.593, 9.275, 14.008], [0.781, 7.575, 14.862], [3.729, 4.59, 15.852], [3.494, 0.697, 15.793], [1.799, 4.054, 15.292], [6.549, 6.958, 11.869], [5.328, 6.796, 17.547]]}, "run_times": ["melt and quench of 2 cells with the learned potential PET-MAD, 64 runs (164 atoms): 3,184 to 4,962 s each on 4 vCPUs (AMD EPYC, Intel Xeon).", "r²SCAN relaxation, 128 runs (164 atoms): 120 to 1,260 s each on 16 vCPUs (AMD EPYC, Intel Xeon).", "HSE06 single point, 4 runs (164 atoms): 461 to 1,024 s each on 16 vCPUs (AMD EPYC, Intel Xeon)."]}